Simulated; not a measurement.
{"material": "Pt(111) on GeO₂(101) (rutile structure)", "family": "metal films on oxides and halides", "design": {"metal": "Pt(111)", "substrate": "r-GeO2(101)"}, "interface": "Pt(111) on GeO₂(101) (rutile structure)", "metal_structure": "fcc", "model": "A clean film on a clean face, at 0 K. It is strained to a common cell with at least six of its atoms to a layer, and never to a smaller one or a multiple of that, even where the two lattices match, so it usually meets the face at many different sites. The work of adhesion is the work to part them, or twice the metal's surface energy if that is less. The contact angle follows from it by the Young–Dupré equation.", "method": "r²SCAN+rVV10 with PAW at 450 eV, in the DFT code. The learned potential PET-MAD searched for the face's reconstruction and the film's placing, and DFT relaxed the lowest that it found, with the ceramic's lower half held and the film's outer layers rigid. There is no dipole correction. Each material's crystal and surface energy, and an insulator's band edges, were calculated once beforehand, and aren't among this design's timed runs.", "check_against_measurements": {"summary": "The work of adhesion was compared with published wetting, mostly read at second hand (Harding 1970, Ogino 1973, Li 1992, Gladkikh 2015, and others). Nearly all is of liquid drops, whose works were divided by 0.78, the median ratio of the liquids' measured tensions to the calculated surface energies. On 46 pairs, changes were 0.73 J/m² off, against 0.84 for predicting none, but changes of substrate alone were no better than predicting none, and Fe, Co and Ni on silica came out about 1 J/m² too low. So the least change is supported only for a change of metal. A single contact angle, fitted to all pairs, does better, at 0.60. Pairs that reacted in the laboratory were left out, though some are allowed here, such as Ti on MgO. The angle was not scored, and the height and the barrier are unchecked. Three pairs that were found later, on Y₂O₃ and BaTiO₃, were missed by 0.4 to 0.6 J/m², and leave those figures nearly as they are. Only 16 of the listed crystals were compared, so the rest are unchecked, as are films of Sb, Bi and compounds.", "properties": {"work of adhesion": {"bar": "missed, with an error in a change of 0.73 J/m² where at most 0.45 was allowed, and 73% of signs right where 80% were needed", "least_change_taken_as_resolved": "0.8 J/m²"}}, "failed": {"a work of adhesion's change between two substrates": "an error in a change of 0.68 J/m², against a bar of 0.45 and 0.60 for predicting no change"}}, "known_limit": "The work to part is the strained film's, while the metal's surface energy is the unstrained one. The contact angle, the cap on the work of adhesion and any interface energy therefore mix the two, and may be biased where the strain changes the film's area by over 5%, as it does in this cell. The size of that bias wasn't calculated.", "work_of_adhesion_J_per_m2": 1.42, "work_to_part_J_per_m2": 1.42, "work_to_part_before_sides_relax_J_per_m2": 2.73, "work_to_part_by_PET_MAD_J_per_m2": 0.85, "contact_angle_degrees": 109, "metal_surface_energy_J_per_m2": 2.1, "ceramic_surface_energy_mean_of_both_faces_J_per_m2": 2.03, "first_layer_above_highest_ceramic_atom_angstrom": 1.88, "first_layer_to_nearest_ceramic_atom": {"Pt–O": {"least_angstrom": 2.05, "mean_angstrom": 2.42}, "Pt–Ge": {"least_angstrom": 2.46, "mean_angstrom": 3.0}}, "area_angstrom2": 92.4, "film_principal_strains": [0.0492, 0.0147], "angle_as_laid_between_film_shortest_in_plane_bond_and_face_shortest_repeat_degrees": 16.6, "k_mesh": [3, 3, 1], "electron_barrier_with_HSE06_edges_eV": 1.02, "ceramic_HSE06_gap_on_its_mesh_eV": 3.82, "barrier_range_over_the_middle_atoms_eV": 0.55, "barrier_definition": "The bulk's HSE06 conduction edge, lined up on the electrostatic potential at the slab's middle atoms, less the slab's r²SCAN+rVV10 Fermi level. The range is the span of those atoms' line-ups. That span is between single sites of a thin, relaxed slab, and isn't the mean's error. In 101 test designs the innermost atoms alone moved the mean by at most about 0.25 eV.", "bulk_HSE06_and_r2SCAN_edges_seconds_on_16_CPUs": 10, "structure_relaxed_by_PET_MAD": {"cell_angstrom": [[-5.251, 8.795, 0.0], [-5.251, -8.795, 0.0], [0.0, 0.0, 28.481]], "elements": ["O", "O", "O", "O", "O", "O", "O", "O", "Ge", "Ge", "Ge", "Ge", "Ge", "Ge", "Ge", "Ge", "O", "O", "O", "O", "O", "O", "O", "O", "O", "O", "O", "O", "O", "O", "O", "O", "Ge", "Ge", "Ge", "Ge", "Ge", "Ge", "Ge", "Ge", "O", "O", "O", "O", "O", "O", "O", "O", "O", "O", "O", "O", "O", "O", "O", "O", "Ge", "Ge", "Ge", "Ge", "Ge", "Ge", "Ge", "Ge", "O", "O", "O", "O", "O", "O", "O", "O", "O", "O", "O", "O", "O", "O", "O", "O", "Ge", "Ge", "Ge", "Ge", "Ge", "Ge", "Ge", "Ge", "O", "O", "O", "O", "O", "O", "O", "O", "Pt", "Pt", "Pt", "Pt", "Pt", "Pt", "Pt", "Pt", "Pt", "Pt", "Pt", "Pt", "Pt", "Pt", "Pt", "Pt", "Pt", "Pt", "Pt", "Pt", "Pt", "Pt", "Pt", "Pt", "Pt", "Pt", "Pt", "Pt", "Pt", "Pt", "Pt", "Pt", "Pt", "Pt", "Pt", "Pt", "Pt", "Pt", "Pt", "Pt", "Pt", "Pt", "Pt", "Pt", "Pt", "Pt", "Pt", "Pt", "Pt", "Pt", "Pt", "Pt"], "positions_angstrom": [[-4.482, 7.342, 5.5], [-4.482, 2.945, 5.5], [-4.482, -5.85, 5.5], [-4.482, -1.453, 5.5], [-7.107, -0.744, 5.5], [-7.107, -5.141, 5.5], [-7.107, 3.654, 5.5], [-1.856, -0.744, 5.5], [-5.96, -1.858, 6.359], [-5.96, -6.256, 6.359], [-5.96, 2.539, 6.359], [-5.96, 6.937, 6.359], [-3.334, 4.059, 6.359], [-3.334, -0.338, 6.359], [-8.584, -0.338, 6.359], [-3.334, -4.736, 6.359], [-7.234, -2.987, 7.022], [-1.984, 1.41, 7.022], [-7.234, 1.41, 7.022], [-1.984, -2.987, 7.022], [-4.609, 5.189, 7.022], [-4.609, 0.791, 7.022], [-9.86, 0.791, 7.022], [-4.609, -3.606, 7.022], [-5.839, -1.297, 8.082], [-5.839, -5.695, 8.082], [-5.839, 3.101, 8.082], [-5.839, 7.498, 8.082], [-8.464, -0.901, 8.081], [-3.214, 3.497, 8.081], [-3.214, -5.298, 8.081], [-3.214, -0.901, 8.081], [-7.322, -2.256, 8.756], [-2.072, 2.142, 8.756], [-7.322, 2.142, 8.756], [-2.072, -2.256, 8.756], [-4.697, 4.455, 8.756], [-4.697, 0.057, 8.756], [-9.948, 0.057, 8.756], [-4.697, -4.34, 8.756], [-3.576, 5.742, 9.501], [-3.576, 1.344, 9.501], [-8.826, 1.344, 9.501], [-3.576, -3.053, 9.501], [-6.201, -3.543, 9.501], [-0.95, 0.854, 9.501], [-6.201, 0.854, 9.501], [-6.201, 5.252, 9.501], [-7.417, -1.354, 10.448], [-2.111, 3.037, 10.434], [-7.377, 3.034, 10.44], [-2.156, -1.351, 10.461], [-4.787, 7.949, 10.465], [-4.745, 3.558, 10.432], [-4.726, -5.224, 10.451], [-4.79, -0.849, 10.446], [-8.937, -2.166, 11.185], [-3.598, 2.204, 11.16], [-8.86, 2.195, 11.165], [-3.673, -2.141, 11.193], [-6.216, -4.384, 11.145], [-1.052, -0.046, 11.208], [-6.318, -0.044, 11.177], [-6.234, 4.385, 11.154], [-7.745, -3.518, 11.823], [-2.496, 0.858, 11.986], [-7.798, 0.833, 11.957], [-2.503, -3.521, 11.86], [-5.142, 5.725, 11.972], [-5.138, 1.305, 11.827], [-5.142, -7.446, 11.845], [-5.113, -3.025, 11.97], [-6.349, -0.835, 12.913], [-6.318, -5.235, 12.797], [-6.375, 3.473, 12.79], [-1.069, -0.841, 12.97], [-8.962, -1.402, 12.928], [-3.723, 3.056, 12.809], [-3.733, -5.729, 12.905], [-3.7, -1.289, 12.933], [-5.241, 6.525, 13.732], [-5.343, 2.103, 13.419], [-5.292, -6.664, 13.465], [-5.215, -2.143, 13.702], [-7.859, -4.355, 13.405], [-2.603, 0.069, 13.757], [-7.912, -0.037, 13.712], [-7.911, 4.476, 13.467], [-6.66, -3.216, 14.285], [-1.531, 1.698, 14.351], [-6.843, 1.474, 14.296], [-6.638, 5.357, 14.391], [-4.004, 5.037, 14.324], [-4.201, 1.078, 14.37], [-9.498, 0.892, 14.322], [-3.996, -3.525, 14.404], [-10.498, 7.805, 16.069], [-8.686, 5.947, 16.354], [-6.611, 4.163, 16.291], [-9.511, 10.646, 16.354], [-11.73, 5.384, 16.324], [-9.342, 3.305, 16.437], [-12.198, 10.224, 16.358], [-12.102, 2.582, 16.315], [-9.937, 0.7, 16.351], [-13.21, 7.704, 16.075], [-7.62, 8.43, 16.198], [-10.628, -1.881, 16.204], [-14.38, 4.628, 16.337], [-10.777, 9.513, 18.535], [-8.827, 7.509, 18.496], [-6.775, 5.651, 18.528], [-10.0, 12.24, 18.495], [-11.704, 6.891, 18.518], [-9.744, 4.871, 18.58], [-7.502, 2.917, 18.503], [-12.522, 4.108, 18.486], [-10.422, 2.143, 18.579], [-8.324, 0.181, 18.545], [-13.225, 1.38, 18.552], [-11.188, -0.512, 18.493], [-14.45, 6.271, 18.516], [-11.224, 11.18, 20.714], [-9.205, 9.151, 20.714], [-7.185, 7.121, 20.714], [-5.166, 5.092, 20.714], [-12.032, 8.474, 20.714], [-10.012, 6.445, 20.714], [-7.993, 4.415, 20.714], [-12.84, 5.768, 20.714], [-10.82, 3.738, 20.714], [-8.801, 1.709, 20.714], [-13.648, 3.062, 20.714], [-11.628, 1.032, 20.714], [-9.609, -0.998, 20.714], [-10.416, 8.023, 22.981], [-8.397, 5.994, 22.981], [-6.378, 3.964, 22.981], [-9.609, 10.729, 22.981], [-11.224, 5.317, 22.981], [-9.205, 3.287, 22.981], [-12.436, 10.053, 22.981], [-12.032, 2.611, 22.981], [-10.012, 0.581, 22.981], [-13.244, 7.347, 22.981], [-7.589, 8.7, 22.981], [-10.82, -2.125, 22.981], [-14.051, 4.64, 22.981]]}, "structure_relaxed_by_DFT": {"cell_angstrom": [[-5.251, 8.795, 0.0], [-5.251, -8.795, 0.0], [0.0, 0.0, 28.481]], "elements": ["O", "O", "O", "O", "O", "O", "O", "O", "Ge", "Ge", "Ge", "Ge", "Ge", "Ge", "Ge", "Ge", "O", "O", "O", "O", "O", "O", "O", "O", "O", "O", "O", "O", "O", "O", "O", "O", "Ge", "Ge", "Ge", "Ge", "Ge", "Ge", "Ge", "Ge", "O", "O", "O", "O", "O", "O", "O", "O", "O", "O", "O", "O", "O", "O", "O", "O", "Ge", "Ge", "Ge", "Ge", "Ge", "Ge", "Ge", "Ge", "O", "O", "O", "O", "O", "O", "O", "O", "O", "O", "O", "O", "O", "O", "O", "O", "Ge", "Ge", "Ge", "Ge", "Ge", "Ge", "Ge", "Ge", "O", "O", "O", "O", "O", "O", "O", "O", "Pt", "Pt", "Pt", "Pt", "Pt", "Pt", "Pt", "Pt", "Pt", "Pt", "Pt", "Pt", "Pt", "Pt", "Pt", "Pt", "Pt", "Pt", "Pt", "Pt", "Pt", "Pt", "Pt", "Pt", "Pt", "Pt", "Pt", "Pt", "Pt", "Pt", "Pt", "Pt", "Pt", "Pt", "Pt", "Pt", "Pt", "Pt", "Pt", "Pt", "Pt", "Pt", "Pt", "Pt", "Pt", "Pt", "Pt", "Pt", "Pt", "Pt", "Pt", "Pt"], "positions_angstrom": [[-4.482, 7.342, 5.5], [-4.482, 2.945, 5.5], [-4.482, -5.85, 5.5], [-4.482, -1.453, 5.5], [-7.107, -0.744, 5.5], [-7.107, -5.141, 5.5], [-7.107, 3.654, 5.5], [-1.856, -0.744, 5.5], [-5.96, -1.858, 6.359], [-5.96, -6.256, 6.359], [-5.96, 2.539, 6.359], [-5.96, 6.937, 6.359], [-3.334, 4.059, 6.359], [-3.334, -0.338, 6.359], [-8.584, -0.338, 6.359], [-3.334, -4.736, 6.359], [-7.234, -2.987, 7.022], [-1.984, 1.41, 7.022], [-7.234, 1.41, 7.022], [-1.984, -2.987, 7.022], [-4.609, 5.189, 7.022], [-4.609, 0.791, 7.022], [-9.86, 0.791, 7.022], [-4.609, -3.606, 7.022], [-5.839, -1.297, 8.082], [-5.839, -5.695, 8.082], [-5.839, 3.101, 8.082], [-5.839, 7.498, 8.082], [-8.464, -0.901, 8.081], [-3.214, 3.497, 8.081], [-3.214, -5.298, 8.081], [-3.214, -0.901, 8.081], [-7.322, -2.256, 8.756], [-2.072, 2.142, 8.756], [-7.322, 2.142, 8.756], [-2.072, -2.256, 8.756], [-4.697, 4.455, 8.756], [-4.697, 0.057, 8.756], [-9.948, 0.057, 8.756], [-4.697, -4.34, 8.756], [-3.576, 5.742, 9.501], [-3.576, 1.344, 9.501], [-8.826, 1.344, 9.501], [-3.576, -3.053, 9.501], [-6.201, -3.543, 9.501], [-0.95, 0.854, 9.501], [-6.201, 0.854, 9.501], [-6.201, 5.252, 9.501], [-7.414, -1.356, 10.436], [-2.11, 3.041, 10.422], [-7.378, 3.039, 10.429], [-2.156, -1.348, 10.448], [-4.784, 7.942, 10.452], [-4.747, 3.55, 10.42], [-4.727, -5.233, 10.437], [-4.789, -0.852, 10.433], [-8.932, -2.17, 11.193], [-3.59, 2.198, 11.164], [-8.85, 2.185, 11.169], [-3.672, -2.14, 11.198], [-6.203, -4.379, 11.15], [-1.045, -0.052, 11.215], [-6.315, -0.048, 11.186], [-6.227, 4.385, 11.16], [-7.746, -3.524, 11.814], [-2.496, 0.858, 11.976], [-7.8, 0.82, 11.936], [-2.503, -3.519, 11.851], [-5.145, 5.721, 11.961], [-5.138, 1.299, 11.82], [-5.145, -7.449, 11.834], [-5.114, -3.027, 11.95], [-6.353, -0.851, 12.903], [-6.316, -5.247, 12.785], [-6.382, 3.465, 12.777], [-1.077, -0.852, 12.948], [-8.966, -1.409, 12.916], [-3.726, 3.058, 12.793], [-3.733, -5.731, 12.884], [-3.708, -1.284, 12.912], [-5.247, 6.516, 13.739], [-5.348, 2.107, 13.408], [-5.28, -6.667, 13.456], [-5.213, -2.139, 13.722], [-7.85, -4.367, 13.397], [-2.606, 0.055, 13.758], [-7.912, -0.062, 13.729], [-7.929, 4.475, 13.454], [-6.668, -3.218, 14.254], [-1.514, 1.699, 14.337], [-6.843, 1.458, 14.256], [-6.655, 5.336, 14.381], [-4.003, 5.015, 14.297], [-4.194, 1.09, 14.338], [-9.482, 0.886, 14.28], [-4.013, -3.522, 14.364], [-10.446, 7.778, 16.054], [-8.6, 5.923, 16.348], [-6.542, 4.14, 16.298], [-9.505, 10.626, 16.328], [-11.68, 5.364, 16.291], [-9.258, 3.283, 16.426], [-12.205, 10.228, 16.312], [-12.071, 2.593, 16.286], [-9.94, 0.698, 16.327], [-13.167, 7.704, 16.052], [-7.592, 8.415, 16.166], [-10.599, -1.857, 16.167], [-14.351, 4.665, 16.311], [-10.786, 9.516, 18.47], [-8.837, 7.554, 18.469], [-6.778, 5.665, 18.472], [-10.006, 12.248, 18.449], [-11.726, 6.916, 18.464], [-9.766, 4.906, 18.507], [-7.513, 2.892, 18.484], [-12.518, 4.13, 18.446], [-10.45, 2.164, 18.54], [-8.352, 0.196, 18.498], [-13.219, 1.4, 18.495], [-11.208, -0.502, 18.439], [-14.442, 6.29, 18.466], [-11.246, 11.208, 20.636], [-9.227, 9.178, 20.636], [-7.207, 7.148, 20.636], [-5.188, 5.119, 20.636], [-12.054, 8.501, 20.636], [-10.035, 6.472, 20.636], [-8.015, 4.442, 20.636], [-12.862, 5.795, 20.636], [-10.842, 3.766, 20.636], [-8.823, 1.736, 20.636], [-13.67, 3.089, 20.636], [-11.65, 1.059, 20.636], [-9.631, -0.97, 20.636], [-10.438, 8.05, 22.902], [-8.419, 6.021, 22.902], [-6.4, 3.991, 22.902], [-9.631, 10.756, 22.902], [-11.246, 5.344, 22.902], [-9.227, 3.314, 22.902], [-12.458, 10.08, 22.902], [-12.054, 2.638, 22.902], [-10.034, 0.608, 22.902], [-13.266, 7.374, 22.902], [-7.611, 8.727, 22.902], [-10.842, -2.098, 22.902], [-14.073, 4.668, 22.902]]}, "run_times": ["search of a film's placings with PET-MAD (148 atoms): 95 s on 16 vCPUs (Intel Xeon).", "r²SCAN+rVV10 relaxation of a slab, 5 runs (52 to 148 atoms): 45 to 1,056 s each on 16 vCPUs (AMD EPYC, Intel Xeon).", "r²SCAN+rVV10 levels of a slab (148 atoms): 126 s on 16 vCPUs (AMD EPYC)."]}